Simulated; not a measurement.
{"formula": "Ca3SiO", "space_group": "Imma", "property": "vacancy", "of": {"defect": "O vacancy", "charge": 0}, "method": {"name": "r²SCAN supercell, relaxed in a fixed cell", "program": "dft", "known_error": "In 25 pure metals the vacancy's energy was 0.3 eV from the measured one on average and up to 1.1 eV off, and O's in twelve oxides 0.8 eV and up to 1.9; no alloy or metallic compound was checked, and of magnetic compounds only two oxides, whose O vacancies were 0.3 and 0.9 eV too high."}, "notes": ["It is in a supercell of 60 atoms that repeats every 11.5 Å.", "In the compound the chemical potential of O is at most its element's, and wherever it is lower, the vacancy costs less by as much.", "Only the neutral defect was calculated, though in a crystal with a gap a charged one may cost less.", "The remaining notes are on the crystal's structure and ground state.", "A measured crystal that otherwise matches it is reported with a distortion to a lower symmetry, which the calculated one lacks."], "caution": "The crystal's structure or ground state is in some doubt; see the notes after the results.", "values": {"formation_energy_with_its_atom_put_in_its_element_eV": 7.33, "the_same_with_no_atom_moved_eV": 7.43, "element_as": "O₂ molecules", "change_of_net_moment_muB": 0.0}, "structure": {"cell": {"a": 6.637, "b": 9.388, "c": 6.66}, "sites": [["Ca", "4e", 0, 0.25, 0.0368], ["Ca", "8g", 0.25, 0.5185, 0.25], ["Si", "4e", 0, 0.25, 0.5011], ["O", "4a", 0, 0, 0]], "relaxed_in": "r²SCAN", "starting_structure": "a calculated one from the Materials Project"}, "ground_state": {"method": "r²SCAN", "program": "dft", "energy_above_hull_meV_per_atom": 0, "magnetic_order": "none"}, "notes_on_the_results": {"notes": ["Relaxing moves the nearest atoms: 6 Ca by 0.06 Å outwards on average.", "The crystal's gap in r²SCAN is 0.30 eV, and the vacancy leaves no level deep in it, and no free electrons or holes. Its filled levels lie in the valence band or near it, so any electrons that it frees have gone there.", "A learned potential (PET-OMat) gave DFT its first guess, and found no other low minimum by pushing the atoms around this vacancy.", "The remaining notes are on the crystal's structure and ground state.", "In r²SCAN, a gap as narrow as this crystal's is often half the real one, or less."]}, "run_times": {"this_property": ["The learned potential PET-OMat, relaxations of a supercell with a vacancy (59 atoms, 1 defect position): 24 s on 16 vCPUs (Intel Xeon).", "r²SCAN relaxation in a fixed cell, 2 runs (8 k-points): 39 s (60 atoms, 4 steps) and 43 s (59 atoms, 3 steps) on 16 vCPUs (AMD EPYC).", "r²SCAN single point, 4 runs (59 atoms): from 17 s (8 k-points) to 43 s (8 k-points, spin-polarised) on 16 vCPUs (AMD EPYC), summing to 2.1 min.", "r²SCAN single point, 2 runs (10 atoms): 4 s (48 k-points) and 7 s (192 k-points) on 4 vCPUs (AMD EPYC).", "Together these used 63 vCPU-minutes.", "Its runs, timed or not, include those on the perfect crystal, but not any shared ones behind its element's energy."]}}